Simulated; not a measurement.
{"formula": "PtO2N2", "space_group": "R-3m", "property": "point defect", "of": {"defect": "interstitial H"}, "method": {"name": "r²SCAN+rVV10 supercell at one k-point, searched from several starting structures in PBEsol, corrected for its size, and set against HSE06's band edges", "program": "VASP 6.6.1, with our DFT code for the band edges and the permittivity, and pydefect 0.10.1 for the correction"}, "notes": ["Charges from +1 to −1 were calculated, in a supercell of 65 atoms whose images lie 10.2 Å apart. There, at one mean-value k-point, away from Γ, VASP relaxed twelve defect structures with PBEsol, and then, with r²SCAN+rVV10, the best at each charge that the defect held. A relaxation stops, often at its first step in the second functional, once it is predicted to gain under 4 meV more in the first or 8 meV in the second, and that gain is counted. One that runs out of steps may have up to 50 meV left. The size correction (after Kumagai and Oba) uses a static permittivity of 2.6 to 7.6 by axis.", "Only its likeliest places were calculated, so a lower one may have been missed. Only the nearest neighbours are listed, so longer bonds may be left out. In such a compound of Pt, HSE06's gap may be too wide as well as too narrow, and the levels' depths err with it. The edges' error also passes into the formation energies of charged states, and of those with a shallow or localised carrier.", "The remaining notes are on the crystal's structure and ground state.", "In our tests on compounds of Rh, Ir, Pd, Pt or Au with oxygen or a halogen, the gap in r²SCAN+rVV10 was typically 30 to 50% narrower than HSE06's, which may itself be too wide."], "caution": "Some of these results are doubtful; see the notes after them.", "values": {"host_band_gap_eV": 3.35, "stable_charges": [1, 0, -1], "transition_levels": [{"charges": "+1/0", "above_valence_band_eV": 2.17, "below_conduction_band_eV": 1.18}, {"charges": "0/-1", "above_valence_band_eV": 2.43, "below_conduction_band_eV": 0.92}], "formation_energy_with_fermi_level_at_valence_band_top_eV": {"+1": -0.69, "0": 1.48, "-1": 3.91}, "formation_energy_with_fermi_level_in_mid_gap_eV": 0.98, "growth_for_these_energies": {"chemical_potentials_from_elements_at_0_K_eV": {"H": -1.13}, "in_equilibrium_with": ["the phases into which the crystal would decompose, in its place", "solid PtO₂ from the Materials Project", "solid H₂O from the Materials Project", "solid Pt₃O₄ from the Materials Project"]}, "unpaired_electrons": {"+1": 0, "0": 1, "-1": 0}, "capture_of_a_carrier": {"charge_before": 0, "captures": "hole", "zero_phonon_line_eV": 2.17, "relaxation_energy_eV": 1.66, "mean_phonon_energy_meV": null, "huang_rhys_factor": null, "classical_barrier_to_nonradiative_capture_eV": null, "emission_peak_if_radiative_eV": null, "emission_width_at_300_K_eV": null}}, "structure": {"cell": {"a": 3.134, "c": 23.612}, "sites": [["Pt", "3a", 0, 0, 0], ["O", "6c", 0, 0, 0.2942], ["N", "6c", 0, 0, 0.4768]], "relaxed_in": "r²SCAN+rVV10", "starting_structure": "a calculated one from the Alexandria database"}, "ground_state": {"method": "r²SCAN+rVV10", "program": "our DFT code", "energy_above_hull_meV_per_atom": 73, "magnetic_order": "none"}, "notes_on_the_results": {"notes": ["Aligned by the mean electrostatic potential, HSE06's valence-band top lies 0.92 eV below r²SCAN+rVV10's, and its conduction-band bottom 0.49 eV above r²SCAN+rVV10's, whose gap is 1.94 eV with the supercell's settings. These values leave out spin–orbit coupling, which widens the ground state's gap by 0.02 eV. Unless it is said below, a deep level stays put while those edges move, so its depth changes by that edge's shift.", "At a charge of +1, it has 1 O at 0.98 Å. At a charge of 0, with one unpaired electron and 88% of the atoms' spin on one Pt and one O, it has 1 O at 0.98 Å. At a charge of −1, it has 1 O at 1.03 Å.", "By these energies the crystal can't form from N₂ and O₂ at 1000 K and 1 bar (−1.03 eV for N and −1.10 eV for O), so, of the growths that its competing phases allow, the one that needs the least of those gases is taken, whether or not it is the best. These energies put the crystal 54 meV per atom above its competing phases of other formulas, so it is taken as level with them, which narrows the chemical potentials' range or fixes them. From H₂ gas at 1000 K and 1 bar, whatever else that would form, H⁺ costs −1.11 eV with the Fermi level at the valence-band top.", "At a charge of 0 the defect can capture a hole from the valence-band top, which frees 2.17 eV. The atoms then rearrange, by 5.8 amu^½ Å in mass-weighted distance, and give 1.66 eV to phonons, so the emission peaks at 0.51 eV. Of that relaxation, 0.03 eV is the correction for the cell's size, mostly for the ions' polarisation beyond it. The motion and its forces are only those within the cell. An atom moves by 1.5 Å or more, so that distance is too long if a like site lies nearer. By the forces that set off that motion, the phonons' mean energy is 28 meV, and so the Huang–Rhys factor is 59. That makes the band 0.51 eV wide at half its height in the cold, and 0.72 eV at 300 K. The two states' parabolas cross 0.04 eV up, which is the classical barrier to capture without light. Any error in HSE06's gap passes into these energies. One pair of parabolas doesn't describe so long a move, so the phonons' energy, the Huang–Rhys factor and the barrier can't be trusted. By these energies so much of what the capture frees goes to phonons that it would hardly give light, so its peak and width are only for information. In our tests in GaN, this method's emission peaks were 0.15 to 0.9 eV too low.", "H is bonded at −1 as it is at +1, so it isn't a hydride there, and the two electrons are on the host.", "Steam and hydrogen's other gaseous compounds are counted only as solids at 0 K, so in a crystal that hydrogen reduces easily the true formation energy is higher. With the Fermi level less than 0.69 eV above the valence-band top its energy is below zero, so it would form until it had pushed the Fermi level back. No growth is in equilibrium with so unstable a crystal. Its own atoms' chemical potentials are on average 0.05 eV higher than those that are used, and one element's may be many times that, which would shift the formation energies, but not the levels."], "on_the_method": {"known_error": "This sort of defect wasn't checked systematically, but donors' levels deeper than 0.1 eV were 0.4 eV from measured ones on average, and anion vacancies' 0.6 eV; formation energies were 0.5 eV off for Schottky and Frenkel pairs, nearly all in halides, and a like calculation of neutral oxygen vacancies was 0.8 eV off."}}, "run_times": {"this_property": ["Our DFT code, r²SCAN single point, 2 runs (5 atoms): 5 s (169 k-points) and 7 s (722 k-points) on 4 vCPUs (AMD EPYC).", "Our DFT code, r²SCAN single point with band energies, 4 runs (5 atoms): from 5 s (169 k-points, bands at 15 k-points) to 6 s (169 k-points, bands at 42 k-points) on 4 vCPUs (AMD EPYC), summing to 22 s.", "Our DFT code, HSE06 single point with band energies (5 atoms, 169 k-points, bands at 4 k-points): 29 s on 16 vCPUs (AMD EPYC).", "Our DFT code, r²SCAN DFPT Γ-point phonons, permittivity and Born charges with their ground state (5 atoms, 338 k-points, further k-points of its own for the field's response): 12 s on 16 vCPUs (AMD EPYC).", "pydefect, finite-size charge corrections, 20 runs: 2 to 4 s each on 4 vCPUs (AMD EPYC), summing to 58 s.", "Its runs, timed or not, include those on the perfect crystal, and any on an element, but not those behind its hull of competing phases."]}}